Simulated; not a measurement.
{"formula": "SrMg11Ag", "space_group": "C2/m", "property": "surface energy and work function", "of": {"face": "(0 0 1)", "termination": "half a plane of SrMg2, with 2 Mg at 1.64 Å beneath it as cut"}, "method": {"name": "r²SCAN on a slab", "program": "dft", "known_error": "In our r²SCAN tests, work functions were 0.2 eV too low on average and up to 0.7 (37 faces of 16 crystals), and five elements' mean surface energies within 21% of measurement; compounds' are untested."}, "notes": ["The surface stress is rough: in our test on one face of a metal, it went from 0.8 to 1.9 N/m with the mesh and the thickness.", "The cut leaves half of one plane on each side, and a face that ends in a whole plane can have very different values.", "The cut breaks 23.6 Mg–Mg (3.02 to 3.28 Å), 21.2 Sr–Mg (3.65 to 3.94 Å) and 2.4 Sr–Ag (3.97 Å) bonds per nm², for the two new faces together.", "The slab is bare and stoichiometric. A learned potential (PET-OMat) chose its cut and starting positions, from which r²SCAN relaxed it. A reconstruction may have been missed, and no other thickness was tried."], "values": {"surface_energy_J_per_m2": 0.85, "work_function_eV": 3.11, "tensile_surface_stress_averaged_over_directions_N_per_m": 0.4, "outer_atoms_move_out_from_slab_middle_A": {"Sr": -0.15, "Mg": -0.06}}, "structure": {"cell": {"a": 5.783, "b": 14.665, "c": 7.82, "beta": 110.49}, "sites": [["Sr", "2a", 0, 0, 0], ["Mg", "2c", 0, 0, 0.5], ["Mg", "4e", 0.25, 0.25, 0], ["Mg", "8j", 0.1015, 0.3932, 0.2237], ["Mg", "8j", 0.1795, 0.1745, 0.3587], ["Ag", "2d", 0, 0.5, 0.5]], "relaxed_in": "r²SCAN", "starting_structure": "a calculated one from the Alexandria database", "slab": {"atoms": 52, "thickness_A": 14.7, "surface_cell": {"a": 5.78, "b": 14.66, "gamma": 90.0}}}, "ground_state": {"method": "r²SCAN", "program": "dft", "energy_above_hull_meV_per_atom": 9, "magnetic_order": "none"}, "notes_on_the_results": {"notes": ["Another cut of this face gives 0.78 J/m², as the mean of its two sides."]}, "run_times": {"this_property": ["The learned potential PET-OMat, first guess at the structure, which DFT may not use (13 atoms): 9 s on 4 vCPUs (AMD EPYC).", "The learned potential PET-OMat, screening and relaxations of candidate slabs, 3 runs (at most 112 atoms): from 60 s (1 face) to 4.7 min (13 faces) on 16 vCPUs (AMD EPYC), summing to 6.8 min.", "r²SCAN relaxation in a fixed cell, 7 runs (cell with vacuum): from 65 s (26 atoms, 49 k-points, 4 steps) to 3.4 min (52 atoms, 21 k-points, 5 steps) on 16 vCPUs (Intel Xeon), summing to 15 min.", "r²SCAN single point, 13 runs: from 61 s (13 atoms, 637 k-points) to 4.4 min (52 atoms, 35 k-points, cell with vacuum) on 16 vCPUs, summing to 25 min.", "Together these used 13 vCPU-hours.", "These runs were for 7 cuts of its faces together."]}}